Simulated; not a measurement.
{"formula": "Sr2GeO4", "space_group": "Pna2_1", "property": "point defect", "of": {"defect": "O vacancy", "site": ["O", "4a", 0.2478, 0.5074, 0.3624]}, "method": {"name": "r²SCAN supercell at one k-point, searched from several starting structures in PBEsol, corrected for its size, and set against HSE06's band edges", "program": "VASP 6.6.1, with our DFT code for the band edges and the permittivity, and pydefect 0.10.1 for the correction", "known_error": "Seven anion vacancies' levels were 0.6 eV from measured ones on average; formation energies were 0.5 eV off for Schottky and Frenkel pairs, nearly all in halides, and a like calculation of neutral oxygen vacancies was 0.8 eV off."}, "notes": ["The remaining notes are on the crystal's structure and ground state.", "The gap in r²SCAN is typically 20 to 30% too narrow, by our tests."], "caution": "Some of these results are doubtful; see the notes after them.", "structure": {"cell": {"a": 14.306, "b": 5.877, "c": 9.936}, "sites": [["Sr", "4a", 0.0442, 0.2237, 0], ["Sr", "4a", 0.1209, 0.203, 0.3672], ["Sr", "4a", 0.1286, 0.728, 0.7721], ["Sr", "4a", 0.2035, 0.7088, 0.142], ["Ge", "4a", 0.0207, 0.2723, 0.6536], ["Ge", "4a", 0.2355, 0.7188, 0.486], ["O", "4a", 0.005, 0.0458, 0.7651], ["O", "4a", 0.0301, 0.4782, 0.2221], ["O", "4a", 0.0433, 0.7865, 0.0051], ["O", "4a", 0.1232, 0.82, 0.5186], ["O", "4a", 0.1364, 0.3313, 0.6134], ["O", "4a", 0.2025, 0.1444, 0.135], ["O", "4a", 0.2038, 0.4652, 0.9305], ["O", "4a", 0.2478, 0.5074, 0.3624]], "relaxed_in": "r²SCAN", "starting_structure": "a calculated one from the Materials Project"}, "values": {"host_band_gap_eV": 5.47, "stable_charges": [2, 0], "further_charges_may_be_stable": true, "transition_levels": [{"charges": "+2/0", "above_valence_band_eV": 2.92, "below_conduction_band_eV": 2.55}], "formation_energy_with_fermi_level_at_valence_band_top_eV": {"+2": -5.26, "+1": -1.68, "0": 0.58}, "formation_energy_with_fermi_level_in_mid_gap_eV": 0.21, "growth_for_these_energies": {"favours_the_defect": "most", "chemical_potentials_from_elements_at_0_K_eV": {"O": -3.66}, "in_equilibrium_with": ["elemental Ge", "solid SrO from the Materials Project"]}, "opposite_growth": {"chemical_potentials_from_elements_at_0_K_eV": {"O": -1.1}, "in_equilibrium_with": ["O₂ gas at 1000 K and 1 bar"], "adds_to_formation_energy_eV": 2.56}}, "ground_state": {"method": "r²SCAN", "program": "our DFT code", "energy_above_hull_meV_per_atom": 0, "magnetic_order": "none"}, "notes_on_the_results": {"notes": ["Charges from +2 to 0 were calculated, in a supercell of 112 atoms whose images lie 11.5 Å apart. There, at one mean-value k-point, away from Γ, VASP relaxed eight defect structures with PBEsol, and then, with r²SCAN, the best at each charge that the defect held. A relaxation stops, often at its first step in the second functional, once it is predicted to gain under 4 meV more in the first or 8 meV in the second, and that gain is counted. One that runs out of steps may have up to 50 meV left. The size correction (after Kumagai and Oba) uses a static permittivity of 12.1 to 13.5 by axis. Of three sites it is on the one that is lowest at a charge of +2, by 0.49 and 1.15 eV in PBEsol. Its other charges were started only there, and on another site its levels may differ. Of the eight sites that O has, only three were calculated.", "Aligned by the mean electrostatic potential, HSE06's valence-band top lies 0.80 eV below r²SCAN's, and its conduction-band bottom 0.21 eV above r²SCAN's, whose gap is 4.46 eV with the supercell's settings. Unless it is said below, a deep level stays put while those edges move, so its depth changes by that edge's shift.", "The level (+2/0) takes more than one electron at once (negative U), and there the charge +1 lies 0.67 eV higher.", "At a charge of +2, one O atom nearby moves 2.9 Å, into the empty site (so that the vacancy is then on that atom's site), and then has 1 Ge at 1.74 Å and 2 Sr at 2.54 to 2.62 Å. At a charge of 0, its nearest Ge (at first 1.76 Å away) moves about 0.2 Å inwards.", "No run was made at a negative charge, since the search stops where PBEsol shows no level of the defect's own for more electrons, so such a state isn't ruled out.", "O₂ is taken as no richer than at 1000 K and 1 bar, and all else is at 0 K. With the Fermi level less than 2.63 eV above the valence-band top its energy is below zero, so it would form until it had pushed the Fermi level back.", "At a charge of +2 the vacancy has moved from the site that is named to a neighbouring one, which may be of another kind. Only the nearest neighbours are listed, so longer bonds may be left out. HSE06 often makes so wide a gap too narrow, by a few tenths of an eV or, in the widest, by over 2 eV, so levels may lie further from one edge or both than is given, and one just inside the true gap may be missed. The edges' error also passes into the formation energies of charged states, and of those with a shallow or localised carrier."]}, "run_times": {"this_property": ["Our DFT code, r²SCAN single point (56 atoms, 12 k-points): 36 s on 4 vCPUs (AMD EPYC).", "Our DFT code, HSE06 single point (56 atoms, 8 k-points): 2.8 min on 32 vCPUs (AMD EPYC).", "Our DFT code, r²SCAN single point with band energies (56 atoms, 30 k-points, bands at 4 k-points): 22 s on 16 vCPUs (AMD EPYC).", "Our DFT code, r²SCAN DFPT Γ-point phonons, permittivity and Born charges with their ground state (56 atoms, 12 k-points, further k-points of its own for the field's response): 6.8 min on 16 vCPUs (AMD EPYC).", "pydefect, finite-size charge corrections, 8 runs: 2 to 4 s each on 4 vCPUs, summing to 23 s.", "Its runs, timed or not, include those on the perfect crystal, and any on an element, but not those behind its hull of competing phases."]}}